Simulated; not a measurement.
{"defect": "interstitial O", "stack": "monoclinic HfO₂(001) between TaN(001) electrodes", "series": ["Interstitial O, in a stack of monoclinic HfO₂(001) between TaN(001) electrodes, by its depth", "Interstitial O at the interface, for monoclinic HfO₂ between electrodes, by the electrode", "Interstitials at interface 1, in a stack of monoclinic HfO₂(001) between TaN(001) electrodes, by the element"], "model": "The clean cell has 310 atoms and an area of 132 Å², with sides of 11.5 and 11.6 Å. It repeats the electrode and the oxide with no vacuum, so it's a shorted capacitor with two interfaces, whose outer planes of metal are 19.0 Å apart. The electrode is 5 atomic planes of stoichiometric rock-salt TaN(001). It's strained by +3.4% and +2.0% in the plane, to fit the oxide, which has r²SCAN's lattice. The oxide has its exact formula, with no further oxygen for the electrode. From interface 1 to 2, its planes of 10 cations have 12, 18, 20, 20, 20, 19 and 11 O atoms before, between and after them. The electrode has drawn O outwards, so that the oxide's outer layers are rebuilt and have O vacancies of their own. The learned potential PET-MAD annealed its faces from 2200 K, with springs that kept the electrode whole and the layers from mixing. r²SCAN took the lowest of 2 such stacks, tried 28 local disturbances on it (none of the last round lowered it by over 0.06 eV), and relaxed its atoms and period. It is one model, and a real interface has many structures. ", "method": "Plane-wave PAW DFT, with waves that fade out about a cutoff of 510 eV and end at 561, a shifted 2×2×1 k-mesh and 0.2 eV of Gaussian smearing, extrapolated to none. The meta-GGA r²SCAN relaxed all the atoms. The screened hybrid HSE06, the meta-GGA LAK and the GGA PBEsol are single points on its structures. Each functional's last run had a search for lower electronic states, and a free spin unless a note says otherwise. A hybrid gives the oxide the widest gap of these, and is the least suited to the metal. The learned potential PET-MAD tried it in 14 voids of this region, and relaxed 28 more starts around the best. r²SCAN relaxed 3 of the resulting forms. Before r²SCAN's lowest form was chosen, another learned potential relaxed 64 distortions of the best so far, and r²SCAN relaxed 3 of the new forms that it gave. The lattice is the clean stack's. Every formation energy includes r²SCAN's step to a 4×4×1 mesh, which is −0.00 eV. The oxide's band edges are its bulk's in the same functional, lined up by the potential at its inner atoms. The cell is neutral, so any charge on the defect comes from the electrodes, whose Fermi level sets it. Every value is for this cell's 7.5 × 10¹³ defects per cm², with no correction to a lone defect. Inside the oxide that density favours smaller charges, lowers a positive defect's levels and raises a negative one's. No value has vibrations or temperature.", "known_errors": "Against 10 measured barriers for electrons, in stacks with stoichiometric interfaces, HSE06 was 1.34 eV off on average (42% of their size), mostly too low. That failed our check, as it did no better between like cases than predicting no change. Against 8 measured barriers for electrons, in stacks with oxidised interfaces, HSE06 was 0.80 eV off on average (25% of their size), mostly too low. That failed our check, as it did no better between like cases than predicting no change. A defect's shift of the barrier had the measured sign in 9 of 9 cases in HSE06, as a median over sites, though 7 of those medians were under 0.1 eV. No formation energy or size of a shift was checked. Where this model's barriers differ from a real gate's, a defect inside the oxide can take another charge there, and its energy differs by about its charge times that. In r²SCAN, doubling the cell's area (at one k-point) lowered the formation energies of charged defects inside the oxide by 0.07 to 0.21 eV in HfO₂ (four cases, averaging 3.5% of their mean size) and by 0.4 to 0.5 eV in SiO₂ (three, 23%). It moved two in amorphous Al₂O₃ by −0.1 and +0.7 eV, the second of which had rebuilt the small cell's glass, and two at an interface by up to 0.06 eV. A harder search, from other random starts, agreed within 0.02 eV in 22 of 23 sampled cases, and lowered one O vacancy in a glass by 1.4 eV (23%). Both used only PET-MAD. Further starts from another learned potential lowered 5 of 50 cases by over 0.1 eV, by a median of 0.4 eV (19%) and up to 4.8, and the method says whether this case had those. No search annealed, so a lower form can still be missed, above all in a glass.", "notes": ["The clean oxide has filled states of its own in its gap, 0.5 eV under the Fermi level in r²SCAN."], "conventions": "A formation energy exchanges atoms with O₂ molecules. Edges and peaks count from the Fermi level, and the near atoms' places from the defect, with z rising through the oxide from interface 1 to 2. The barrier runs from the Fermi level to the oxide's conduction edge. The bands' shift fades towards a far electrode because the two are shorted. The barrier's shift follows that of the bands back to the nearer interface, and a positive one raises the electrode's effective work function. A peak is one in the density of Kohn–Sham states on the oxide's atoms near the defect, between −5 and +2.8 eV, and isn't a charge transition level. An orbital of both spins that lay wholly on those atoms would count as two states.", "formation_energy_eV": {"HSE06": -6.12, "LAK": -6.23, "r²SCAN": -6.36, "PBEsol": -6.09}, "shift_of_that_barrier_eV": {"HSE06": 0.02, "LAK": 0.02, "r²SCAN": 0.02, "PBEsol": 0.04}, "agreement_of_the_functionals": {"formation_energy": "the same sign in all, with a spread of 0.27 eV, or 4% of its mean size", "shift_of_the_barrier": "within 0.02 eV of zero in some, with a spread of 0.02 eV"}, "relaxed_structure": {"r²SCAN": {"bonds_angstrom": {"O311": {"Hf143": 2.0, "Ta126": 2.09, "Hf149": 2.19}}, "new_bonds_between_host_atoms_angstrom": {"O158–Hf173": 2.1, "O158–Hf178": 2.04}, "broken_bonds_angstrom": {"Ta126–O158": 4.54, "Hf143–O158": 3.4}, "largest_move_of_a_host_atom_angstrom": {"within 5 Å": 2.38, "beyond": 0.17}, "near_atoms_angstrom": {"O311": [0.0, 0.0, 0.0], "Hf143": [1.84, 0.75, 0.22], "Ta126": [0.17, -0.18, -2.07], "Hf149": [-1.98, 0.82], "O158": [-0.66, -0.05, 2.38], "N106": [-2.01, -0.25, -1.9], "O139": [-2.43, 1.51, 0.09], "N114": [2.21, 0.72, -1.84], "O137": [2.7, -1.24, 0.14], "O134": [-1.82, -2.37, 0.0], "N122": [0.51, -2.32, -1.81], "O133": [1.29, 2.79, 0.08], "N115": [-0.31, 2.39, -1.94], "O153": [0.08, -3.08, 1.67], "O163": [0.41, 2.41, 2.66], "Ta116": [-1.71, -2.45, -2.04], "Ta125": [2.59, -1.56, -2.03]}}}, "other_minima_without_the_electronic_search": {"r²SCAN": [{"eV_higher": 0.39, "bonded_to": "two Hf and one Ta"}, {"eV_higher": 0.48, "bonded_to": "two Hf and one Ta"}, {"eV_higher": 0.58, "bonded_to": "two Hf and one Ta"}]}, "electrons": {"HSE06": {"oxide_edges_nearest_the_defect_in_the_clean_stack_eV": {"valence": -4.72}, "those_edges_as_the_layer_of_defects_shifts_them_eV": {"valence": -4.69, "conduction": 0.99}, "peaks_that_it_adds_in_that_gap": "none found", "bader_electrons_gained_by_the_electrode": 0.0, "bader_charges": {"O311": -1.33, "Hf143": 2.62, "Ta126": 1.82, "Hf149": 2.81}, "their_changes_from_the_clean_stack": {"Hf143": 0.0, "Ta126": 0.0, "Hf149": 0.41}, "spin_on_the_near_atoms_muB": 0.0, "shift_of_the_oxide's_bands_eV_by_distance_from_that_interface": {"4 Å": 0.03, "7 Å": 0.01, "10 Å": 0.01, "12 Å": 0.01, "15 Å": 0.01}}, "LAK": {"oxide_edges_nearest_the_defect_in_the_clean_stack_eV": {"valence": -4.11, "conduction": 0.7}, "those_edges_as_the_layer_of_defects_shifts_them_eV": {"valence": -4.08, "conduction": 0.72}, "peaks_that_it_adds_in_that_gap": [{"eV": -3.92, "state": "filled", "states_on_the_near_atoms": 0.6, "mostly_on": ["O158", "O311"]}], "bader_electrons_gained_by_the_electrode": 0.0, "bader_charges": {"O311": -1.33, "Hf143": 2.62, "Ta126": 1.88, "Hf149": 2.8}, "their_changes_from_the_clean_stack": {"Hf143": 0.0, "Ta126": 0.0, "Hf149": 0.42}, "spin_on_the_near_atoms_muB": 0.0, "shift_of_the_oxide's_bands_eV_by_distance_from_that_interface": {"4 Å": 0.03, "7 Å": 0.01, "10 Å": 0.01, "12 Å": 0.01, "15 Å": 0.01}}, "r²SCAN": {"oxide_edges_nearest_the_defect_in_the_clean_stack_eV": {"valence": -3.93}, "those_edges_as_the_layer_of_defects_shifts_them_eV": {"valence": -3.9, "conduction": 0.68}, "peaks_that_it_adds_in_that_gap": "none found", "bader_electrons_gained_by_the_electrode": -0.01, "bader_charges": {"O311": -1.3, "Hf143": 2.57, "Ta126": 1.8, "Hf149": 2.76}, "their_changes_from_the_clean_stack": {"Hf143": 0.0, "Ta126": 0.0, "Hf149": 0.41}, "spin_on_the_near_atoms_muB": 0.0, "shift_of_the_oxide's_bands_eV_by_distance_from_that_interface": {"4 Å": 0.03, "7 Å": 0.02, "10 Å": 0.02, "12 Å": 0.01, "15 Å": 0.01}}, "PBEsol": {"oxide_edges_nearest_the_defect_in_the_clean_stack_eV": {"valence": -3.5}, "those_edges_as_the_layer_of_defects_shifts_them_eV": {"valence": -3.47, "conduction": 0.51}, "peaks_that_it_adds_in_that_gap": "none found", "bader_electrons_gained_by_the_electrode": 0.0, "bader_charges": {"O311": -1.24, "Hf143": 2.45, "Ta126": 1.71, "Hf149": 2.64}, "their_changes_from_the_clean_stack": {"Hf143": 0.0, "Ta126": 0.0, "Hf149": 0.38}, "spin_on_the_near_atoms_muB": 0.0, "shift_of_the_oxide's_bands_eV_by_distance_from_that_interface": {"4 Å": 0.03, "7 Å": 0.03, "10 Å": 0.02, "12 Å": 0.02, "15 Å": 0.01}}}, "run_times": ["survey of an interstitial's places with the learned potential PET-MAD (311 atoms): 265 s on 16 vCPUs (AMD EPYC).", "search of the defect's forms with the learned potential PET-MAD (311 atoms): 556 s on 16 vCPUs (AMD EPYC).", "relaxation with r²SCAN (310 atoms): 14 s on one H200.", "single point with r²SCAN, 4 runs (310 to 311 atoms): 546 to 2,611 s each on 32 vCPUs (AMD EPYC, Intel Xeon).", "relaxation with r²SCAN, 6 runs (311 atoms): 432 to 603 s each on 32 vCPUs (AMD EPYC, Intel Xeon).", "relaxations with a learned potential, and not DFT (311 atoms): 15 s on one shared H100.", "single point with HSE06, 2 runs (310 to 311 atoms): 318 to 388 s each on one H200.", "single point with LAK, 2 runs (310 to 311 atoms): 2,741 to 3,250 s each on 32 vCPUs (AMD EPYC).", "single point with PBEsol, 2 runs (310 to 311 atoms): 1,035 to 2,249 s each on 32 vCPUs (AMD EPYC)."]}